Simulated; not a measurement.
{"step": "cyclo[C(CH3)CH2CH2CH2CH]* → cyclo[C(CH3)CH2CH2CHCH]* + H*", "face": "Ir(100)", "about": "Part of a network of reactions for the thermal atomic layer deposition of Ir on itself. The slab was cut from the crystal at rev-vdW-DF2's lattice (a = 3.859 Å), and is 7.7 Å thick, with its lowest 60% of atoms held. In rev-vdW-DF2 its surface energy is 22% above that of the lowest face that was tried, (111). In rev-vdW-DF2's tests of this slab with Cl, CO and an adatom, a finer k-mesh than the energies' moved an energy of adsorption by up to 0.009 eV (0.5%), a wider cell (where the site was the same) by 0.02 eV (0.9%), and more held layers by 0.06 eV (3.3%), where the percentages are of those energies' mean size. This face is as it was cut. A real clean Ir(100) takes on a denser, nearly hexagonal top layer, which many adsorbates undo, and which wasn't calculated.", "method": "Plane-wave PAW DFT in our DFT code. rev-vdW-DF2 made the structures and vibrations, from starts that learned potentials proposed, and r²SCAN+rVV10, optB88-vdW and RPBE are single points on those structures. optB88-vdW is close kin to rev-vdW-DF2, so their agreement shows little, and RPBE has no dispersion, so it binds large fragments too weakly. A star marks what is adsorbed. Each fragment is alone in its cell on a clean face, where a film that grows is crowded and rough. Energies are electronic, with no zero-point energy unless they say so. The slab is Ir80, with its lowest 48 atoms held, in a cell of 1.19 nm² by 25 Å, with a dipole correction. Its k-mesh is 2×2 shifted for structures and 3×3 shifted for energies, which are extrapolated from a Gaussian smearing of 0.2 eV. Each energy had a search for lower electronic states. rev-vdW-DF2's also tested for a magnet, and the other methods have spin only where it found one. Wavenumbers are with the slab held still, so by the reduced mass the stretch of a bond to one of its atoms is too low, by up to about half where that atom is much the lighter. Reactants and products are each at their lowest found, and apart, from runs that aren't among those timed here. Free molecules and solids were relaxed in rev-vdW-DF2 too, in cells and meshes of their own, and each method has one cutoff for them and the slab. Atoms count as bonded within 1.22 times the sum of their covalent radii plus 0.1 Å, and hollows of different stacking aren't told apart.", "search": "The learned potential PET-MAD began 18 scans and 40 guesses with the bonds half made, and refined the lowest, which it also tried at 24 other places. Another learned potential climbed from 32 copies of the lowest tops. DFT tried 3 of the lowest paths, and a lower one may exist. Moves between sites and conformers are taken to be faster than the step. One calculator jumped between all these structures, which is the likely cause of any warning on its trajectory's energy.", "known_errors": ["Against 15 barriers of small molecules on Ru, Rh, Ir and NiAl, derived from measurements (three are those of functionals that match molecular beams, one of them RPBE), the mean absolute error was 0.41 eV (46% of the mean size) in rev-vdW-DF2, 0.50 (55%) in r²SCAN+rVV10, 0.35 (39%) in optB88-vdW and 0.16 (18%) in RPBE. On average rev-vdW-DF2 put the 7 from the gas 0.56 eV (77%) too low, the 5 splittings on the surface 0.29 eV (31%) too low and the 3 recombinations 0.28 eV (22%) too high. In rev-vdW-DF2, 29 differences between them of over 0.2 eV (0.87 on average) were 58% off, and 86% had the right sign. So rev-vdW-DF2 missed our pass mark (0.2 eV and 25%, with differences under 50% off and 85% right in sign). RPBE met it. Trends between faces are barely tested. No measured case had a halogen, a precursor or a large ligand, or was on Mo or a silicide.", "A random 162 steps were searched again on PET-MAD alone, about three times as hard and from another seed. In rev-vdW-DF2 its top was over 0.1 eV lower (about 14% of a typical barrier) in 24, and that much higher in 11. Only 10 of the lower ones were converged saddles that lead to the products, and those were at most 0.5 eV lower.", "As a test of the program alone, VASP made r²SCAN+rVV10 single points on the same structures for 1099 steps of smaller fragments without spin. Its barriers differed from our DFT code's by a mean 0.004 eV (0.6% of their mean size), and by at most 0.03."], "outcome": "The top is a saddle that was converged on DFT's forces, with a negative curvature along its mode. DFT relaxations from its two sides gave the structures before and after it. Those could stop at 0.05 eV/Å, so either may be a shelf and no true minimum.", "top_above_the_reactants_eV": {"rev-vdW-DF2": 0.38, "r²SCAN+rVV10": 0.35, "optB88-vdW": 0.45, "RPBE": 0.48, "range": "0.13 eV, 31% of their mean size (0.10 eV without RPBE)"}, "top_above_the_free_molecule_eV": {"rev-vdW-DF2": -1.41, "r²SCAN+rVV10": -1.78, "optB88-vdW": -1.29, "RPBE": 0.27, "range": "2.05 eV, 173% of their mean size (0.49 eV without RPBE)", "signs": "differ, but only by RPBE's"}, "reaction_energy_eV": {"rev-vdW-DF2": -0.49, "r²SCAN+rVV10": -0.61, "optB88-vdW": -0.41, "RPBE": -0.32, "range": "0.29 eV, 63% of their mean size (0.20 eV without RPBE)", "signs": "agree"}, "rates": {"about": "By transition-state theory, at kT/h over the highest in free energy of the top and the two sides, with no tunnelling, diffusion or count of equivalent paths. Where two fragments meet, a constant is per site, and is to be multiplied by both coverages. The adsorbate's atoms vibrate harmonically on a rigid slab, with imaginary modes and those under 50 cm⁻¹ raised to that, which understates the entropy of what is loosely bound.", "°C": [200, 300, 400], "forward": {"rev-vdW-DF2_zero_point_change_to_the_top_eV": -0.11, "rev-vdW-DF2_prefactor_over_the_top_at_300_°C_per_s": "6.5e+12", "log10_rate_constant_per_s": {"rev-vdW-DF2": [9.9, 10.4, 10.8], "r²SCAN+rVV10": [10.2, 10.7, 11.1], "optB88-vdW": [9.1, 9.8, 10.3], "RPBE": [8.8, 9.5, 10.1], "range": [1.4, 1.2, 1.0], "range_without_RPBE": [1.1, 0.9, 0.8]}}, "backward": {"rev-vdW-DF2_zero_point_change_to_the_top_eV": 0.01, "rev-vdW-DF2_prefactor_over_the_top_at_300_°C_per_s": "1.5e+13", "log10_rate_constant_per_s": {"rev-vdW-DF2": [3.7, 5.4, 6.6], "r²SCAN+rVV10": [2.9, 4.7, 6.0], "optB88-vdW": [3.9, 5.6, 6.8], "RPBE": [4.5, 6.1, 7.2], "range": [1.6, 1.4, 1.2], "range_without_RPBE": [1.0, 0.9, 0.8]}}, "from_the_gas": {"about": "Of an ideal gas that is trapped at every collision, and then either leaves or takes this step, on 15 sites a nm².", "collisions_per_site_and_s_at_10_Pa": [8900.0, 8100.0, 7500.0], "log10_chance_per_collision": {"rev-vdW-DF2": [0.0, 0.0, 0.0], "r²SCAN+rVV10": [0.0, 0.0, 0.0], "optB88-vdW": [0.0, 0.0, 0.0], "RPBE": [-7.1, -6.8, -6.5], "range": [7.1, 6.8, 6.5], "range_without_RPBE": [0.0, 0.0, 0.0]}}}, "in_rev-vdW-DF2": {"apart": {"cyclo[C(CH3)CH2CH2CH2CH]*": "C to 1 Ir (×2)", "cyclo[C(CH3)CH2CH2CHCH]*": "C to 1 Ir (×3); H to 1 Ir", "H*": "H to 2 Ir"}, "along_the_path": {"before": {"eV_against_the_top_on_the_structures_mesh": -0.37, "parting_C8–H10_Å": 1.15, "bonded": "C to 1 Ir (×2)"}, "top": {"eV_against_the_top_on_the_structures_mesh": 0.0, "parting_C8–H10_Å": 1.49, "bonded": "C to 1 Ir (×3); H to 1 Ir (×2)"}, "after": {"eV_against_the_top_on_the_structures_mesh": -0.79, "parting_C8–H10_Å": 2.52, "bonded": "C to 1 Ir (×3); H to 2 Ir; H to 1 Ir"}}, "at_the_top": {"bonds_to_the_slab_Å": {"C5–Ir(s)": [2.17], "C6–Ir(s)": [2.1], "C8–Ir(s)": [2.41], "H10–Ir(s)": [1.64], "H16–Ir(s)": [1.96]}, "own_bonds_Å": {"C1–C5": 1.52, "C5–C6": 1.52, "C6–C8": 1.51, "C8–C11": 1.53, "C5–C14": 1.54, "C11–C14": 1.53, "C14–H16": 1.15}, "bader_charge_e": -0.0, "bader_charges_e": {"C1": 0.02, "C5": -0.08, "C6": -0.1, "C8": -0.08, "C11": 0.04, "C14": 0.01}, "work_function_eV": {"clean": 5.81, "with_it": 4.7}, "d_band_centre_of_the_bonded_atoms_when_clean_eV": -2.02, "largest_move_of_a_slab_atom_Å": 0.13, "wavenumbers_cm-1": "769i 91 108 113 175 220 251 278 321 344 425 464 578 644 676 761 809 873 883 918 932 973 993 1023 1045 1089 1119 1137 1169 1190 1198 1263 1276 1344 1384 1415 1418 1425 2037 2334 2879 2913 2921 2951 2976 2996 3005 3021", "structure_Å": "C1 0.00 0.00 2.98; H2 -0.45 0.94 2.63; H3 1.09 0.12 2.97; H4 -0.32 -0.16 4.03; C5 -0.44 -1.18 2.13; C6 -1.95 -1.32 2.00; H7 -2.52 -0.57 2.58; C8 -2.34 -2.73 2.37; H9 -3.34 -2.80 2.81; H10 -2.54 -4.04 1.69; C11 -1.19 -3.22 3.27; H12 -1.09 -4.31 3.34; H13 -1.39 -2.83 4.28; C14 0.04 -2.53 2.69; H15 0.88 -2.41 3.40; H16 0.51 -3.24 1.92; Ir(s) 0.21 -0.86 0.08; Ir(s) -2.49 -0.85 0.02; Ir(s) -2.51 -3.57 0.13; Ir(s) 0.27 -3.60 0.00"}}, "notes": ["No barrier was sought between the gas and its adsorbed state."], "run_times": ["a search for a fragment's poses with the learned potential PET-MAD (96 atoms): 677 s on 16 vCPUs (AMD EPYC).", "a search for a step's saddles with the learned potential PET-MAD (96 atoms): 1,967 s on 16 vCPUs (Intel Xeon).", "rev-vdW-DF2 search for a saddle and its ends in our DFT code, with the learned potential PET-MAD choosing the steps (96 atoms): 5,946 s on 16 vCPUs (Intel Xeon).", "rev-vdW-DF2 relaxation of a slab in our DFT code (80 atoms): 58 s on 16 vCPUs (Intel Xeon).", "rev-vdW-DF2 single point on a slab in our DFT code, with a search for lower electronic states, 3 runs (80 to 96 atoms): 29 to 641 s each on 16 vCPUs (AMD EPYC).", "r²SCAN+rVV10 single point on a slab in our DFT code, with a search for lower electronic states, 2 runs (80 to 96 atoms): 193 to 304 s each on 16 vCPUs (AMD EPYC).", "optB88-vdW single point on a slab in our DFT code, with a search for lower electronic states, 2 runs (80 to 96 atoms): 49 to 88 s each on 16 vCPUs (AMD EPYC).", "RPBE single point on a slab in our DFT code, with a search for lower electronic states, 2 runs (80 to 96 atoms): 56 to 166 s each on 16 vCPUs (AMD EPYC, Intel Xeon).", "searches for saddles and their ends with a learned potential, and not DFT (96 atoms): 9 s on one shared H100.", "rev-vdW-DF2 force constants of an adsorbate by finite differences in our DFT code, 3 runs (96 atoms): 1,125 to 1,221 s each on 16 vCPUs (Intel Xeon)."]}